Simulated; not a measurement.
{"formula": "C3H5N7O2", "space_group": "Cc", "property": "Bader charges", "method": {"name": "r²SCAN+rVV10, with Bader's analysis of the density", "program": "our DFT code", "known_error": "In our tests on over 100 crystals, our DFT code's and VASP's mean charges of an element differed by 0.01 e in the median, and by about 0.3 e at most, in perchlorates, where our DFT code's match a calculation with all the electrons."}, "notes": ["Sites are numbered by element in the order of the structure's list, and are given only where an element's atoms differ by 0.05 e or more.", "A Bader charge is not an oxidation state: in a salt it's usually smaller, and in an alloy it also counts how the atoms share the space.", "Our own script averages the atoms' charges, and gives any maximum of the density on a bond between two like atoms of a non-metal or metalloid to those atoms.", "The remaining notes are on the crystal's structure and ground state.", "In a crystal of molecules, the gap in r²SCAN+rVV10 was typically 35 to 45% narrower than by G₀W₀ in our tests."], "values": {"mean_charges_e": {"C": 1.11, "H": 0.45, "O": -0.71, "N": -0.6}, "charges_of_unlike_sites_e": {"C1": 1.01, "C2": 1.08, "C3": 1.23, "H1": 0.5, "H2": 0.24, "H3": 0.51, "H4": 0.5, "H5": 0.51, "O1": -0.65, "O2": -0.76, "N1": -1.2, "N2": -0.22, "N3": -1.22, "N4": -0.6, "N5": -0.15, "N6": -0.66, "N7": -0.13}, "mean_basin_volumes_Å3": {"C": 6.9, "H": 2.9, "O": 14.2, "N": 13.1}}, "structure": {"cell": {"a": 3.542, "b": 25.042, "c": 7.291, "beta": 101.97}, "sites": [["C", "4a", 0, 0.1275, 0], ["C", "4a", 0.0697, 0.1624, 0.8545], ["C", "4a", 0.1497, 0.2328, 0.7172], ["H", "4a", 0.1668, 0.4295, 0.9575], ["H", "4a", 0.1895, 0.2733, 0.673], ["H", "4a", 0.2657, 0.4605, 0.1696], ["H", "4a", 0.3756, 0.078, 0.6087], ["H", "4a", 0.395, 0.018, 0.4992], ["O", "4a", 0.1628, 0.0429, 0.8847], ["O", "4a", 0.215, 0.1931, 0.6062], ["N", "4a", 0.0497, 0.4488, 0.0584], ["N", "4a", 0.0546, 0.074, 0.0057], ["N", "4a", 0.0564, 0.2168, 0.8713], ["N", "4a", 0.1611, 0.1456, 0.6986], ["N", "4a", 0.3742, 0.4023, 0.7531], ["N", "4a", 0.3867, 0.3577, 0.6558], ["N", "4a", 0.4743, 0.4442, 0.665]], "relaxed_in": "r²SCAN+rVV10", "starting_structure": "a measured one from the Crystallography Open Database"}, "ground_state": {"method": "r²SCAN+rVV10", "program": "our DFT code", "energy_above_hull_meV_per_atom": 392, "magnetic_order": "none"}, "run_times": {"this_property": ["Our DFT code, r²SCAN+rVV10 single point with Bader charges (34 atoms, 144 k-points): 19 s on 16 vCPUs (AMD EPYC)."]}}